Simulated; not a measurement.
{"formula": "YMgNi4", "space_group": "F-43m", "property": "orbital make-up of the electronic states", "method": {"name": "r²SCAN, with Löwdin's projections of the states", "program": "our DFT code", "known_error": "In our tests on 61 crystals, our DFT code and VASP agreed within 0.05 eV on a centre and 1 point on a share nine times in ten, but another choice of orbitals often changes a share by 10 to 60% of itself, and typically moves a centre by 0.1 eV, or by 0.3 for an early metal's d and 0.7 for a metal's p."}, "notes": ["Our DFT code projects the states on free atoms' orbitals, made orthogonal by Löwdin's method, and our own script averages over energy, so counts and shares are approximate.", "A shell's centre is the mean energy of the middle 80% of its filled states, over all its element's atoms, and its marks are the means around their 10% and 90% points. Its count includes its share of the bonds, so a formally empty shell has one too.", "Energies are from the Fermi level, and states are counted down to −12 eV, or −17 for Y 4d. A shell may have gaps between its marks, so its centre is a mean and needn't be a level. Weight in a distant band can pull a mark far out, and the centre too.", "Densities of states are of both spins, and are converged to about 5%, except beside narrow peaks and in dips. Those at the Fermi level are averaged over about 0.1 eV, so beside a steep edge they take in its tail.", "The rest of the states lies in shells that aren't named, such as most elements' outer s, or in no orbital, as between the atoms. Most metals' empty p shells aren't projected on, so their neighbours' counts and shares take in part of that weight.", "The d shell of Y is wide enough to take in part of the neighbours' states, so its weight in the filled states and at the Fermi level can be too high."], "caution": "The crystal's structure or ground state is in some doubt; see the notes after the results.", "values": {"filled_shells": {"Y 4d": {"electrons_per_atom": 2.7, "centre_eV": -2.53, "lower_mark_eV": -4.6, "upper_mark_eV": -0.6}, "Ni 3d": {"electrons_per_atom": 8.9, "centre_eV": -1.78, "lower_mark_eV": -3.2, "upper_mark_eV": -0.6}}, "states_at_the_fermi_level_per_eV_per_atom": 0.6, "mean_states_per_eV_per_atom_in_ranges_from_the_fermi_level": {"−1.5 to 0 eV": 1.8, "−0.3 to 0 eV": 1.15, "0 to 0.3 eV": 0.47, "0 to 1.5 eV": 0.51}, "shares_at_the_fermi_level_percent": {"Ni 3d": 79, "Y 4d": 6, "the rest": 14}, "states_at_the_fermi_level_per_eV_per_atom_of_its_element": {"Y 4d": 0.23, "Ni 3d": 0.72}}, "structure": {"cell": {"a": 6.943}, "sites": [["Y", "4a", 0, 0, 0], ["Mg", "4c", 0.25, 0.25, 0.25], ["Ni", "16e", 0.6236, 0.6236, 0.6236]], "relaxed_in": "r²SCAN", "starting_structure": "a calculated one from the Materials Project"}, "ground_state": {"method": "r²SCAN", "program": "our DFT code", "energy_above_hull_meV_per_atom": 0, "magnetic_order": "ferromagnetic", "kind_of_order_is_decided_in_this_method": false}, "notes_on_the_results": {"notes": ["Within 1.5 eV of the Fermi level the density of states, per eV and atom and averaged over about 0.1 eV, is highest (3.04) at −0.95 eV. It stays above half of that from −2.68 to −0.68 eV. Within 1.5 eV of the Fermi level it is lowest (0.40) at +1.10 eV.", "The remaining notes are on the crystal's structure and ground state.", "The magnetic order is undecided, since the lowest states are too close to rank with confidence. DFT often gives a metal weak moments that the real one lacks, so this one's may not be real."]}, "run_times": {"this_property": ["Our DFT code, r²SCAN single point with density of states (6 atoms, 9×9×9 k-mesh, 16×16×16 k-mesh for the density of states, spin-polarised): 47 s on 4 vCPUs (AMD EPYC)."]}}